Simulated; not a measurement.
{"formula": "TlBS2", "space_group": "R-3c", "property": "relaxed structure and formation energy", "method": {"name": "r²SCAN+rVV10", "program": "our DFT code"}, "notes": ["A learned potential took the relaxation's first steps, and DFT finished it. No distortion of lower symmetry was looked for, except any that an order of spins or orbitals brings, so the crystal may be unstable against one.", "The values with spin–orbit coupling rest on a further run, with no atom moved. All the others leave it out. In our tests on six compounds, our DFT code and VASP differed by 0.01 eV per atom on average in the coupling's effect on the formation energy.", "The hull is built from a list of measured and predicted phases of these elements, in the same method. Most of those were relaxed by a learned potential and then loosely by DFT, which in a few left the potential's cell as it was.", "Without spin–orbit coupling, which lowers free atoms of Tl, Pb, Bi and Po, the cohesive energy is too high.", "A label such as S1 counts that element's sites, in the structure's order.", "The gap in r²SCAN+rVV10 is typically 20 to 30% too narrow, by our tests.", "With spin–orbit coupling a gap in r²SCAN+rVV10 is usually too narrow, so it needn't be nearer the real one than the gap without."], "values": {"formation_energy_eV_per_atom": -0.531, "energy_above_hull_meV_per_atom": 25, "cohesive_energy_eV_per_atom": 4.23, "band_gap_eV": 2.11, "gap_is_direct": false, "least_direct_gap_eV": 2.21, "density_g_per_cm3": 4.84, "volume_Å3_per_atom": 23.97, "magnetic_order": "none", "formation_energy_with_spin_orbit_eV_per_atom": -0.493, "band_gap_with_spin_orbit_eV": 1.97, "least_direct_gap_with_spin_orbit_eV": 2.13, "dimensions_of_bonding": 3, "is_polar": false, "nearest_neighbours_Å": {"B–S": 1.78, "Tl–S": 3.12}, "neighbours": {"Tl": "6 S (2 at 3.12, 2 at 3.24 and 2 at 3.28 Å) [1 more S at 3.81 Å]", "B": "3 S (1 at 1.78 and 2 at 1.82 Å)", "S1": "1 B at 1.78 Å and 4 Tl (2 at 3.12 and 2 at 3.24 Å)", "S2": "2 B at 1.82 Å (115° apart) and 2 Tl at 3.28 Å"}, "shortest_distances_of_other_pairs_Å": {"Tl–B": 3.66}, "lowest_mixture_of_other_formulas": [{"formula": "TlB3S5", "space_group": "P2_1/c", "share_of_atoms": 0.562, "formation_energy_eV_per_atom": -0.538, "structure_is_by_analogy": true}, {"formula": "Tl3BS3", "space_group": "P2_1/m", "share_of_atoms": 0.438, "formation_energy_eV_per_atom": -0.51, "structure_is_from": "the Materials Project"}], "energy_above_that_mixture_meV_per_atom": -5}, "measured": ["Measured on TlBS2 (R-3m): volume 20.49 Å³/atom (diffraction)."], "structure": {"cell": {"a": 15.956, "c": 7.827}, "sites": [["Tl", "18e", 0.4617, 0, 0.25], ["B", "18e", 0.1113, 0, 0.25], ["S", "18e", 0.2229, 0, 0.25], ["S", "18e", 0.883, 0, 0.25]], "relaxed_in": "r²SCAN+rVV10", "before_relaxation": {"source": "a calculated one from the Open Quantum Materials Database", "space_group": "R-3c", "cell": {"a": 16.135, "c": 8.244}, "sites": [["Tl", "18e", 0.4631, 0, 0.25], ["B", "18e", 0.1101, 0, 0.25], ["S", "18e", 0.2207, 0, 0.25], ["S", "18e", 0.8841, 0, 0.25]]}}, "notes_on_the_results": {"notes": ["Through its 6 S, Tl shares edges with 2 Tl and 2 B, and corners with 10 Tl (Tl–S–Tl 84 to 175°) and 4 B. Through its 3 S, B shares edges with 2 Tl, and corners with 4 Tl and 2 B (B–S–B 115°).", "The formation energy is relative to hcp Tl, α-rhombohedral B and orthorhombic S₈.", "The crystal lies 25 meV per atom above another structure of this formula, a measured one (COD 4027829) in space group R-3m. That structure has a formation energy of −0.556 eV per atom and 20.5 Å³ per atom, and is listed with 24 atoms in its primitive cell. On its own mesh of k-points, that structure's gap is 2.0 eV in r²SCAN+rVV10.", "The relaxed crystal is itself among the listed phases, one from OQMD.", "No moments survive from a start with parallel spins.", "The band gap is indirect, from a point near k = (1, 0, 0.14) to a point near k = (0.25, 0.25, 0). The least direct gap lies at a point near k = (0.8, 0.2, 0.12). Here k is in the reciprocal axes of the conventional cell."], "on_the_method": {"known_error": "On compounds with a large volume per atom in our tests, it missed measured formation enthalpies by 0.06 eV per atom and volumes by 1.7% on average. Its competing phases and elements may have used any of our builds. Put on one zero, their energies agreed within 0.13 meV per atom in nine of ten, but about one magnetic run in fifty ended in another state."}}, "run_times": {"relaxation_and_ground_state": ["The learned potential PET-MAD, first guess at the structure, which DFT may not use (24 atoms): 11 s on 4 vCPUs (Intel Xeon).", "Our DFT code, r²SCAN+rVV10 single point (24 atoms, 3×3×3 k-mesh, spin-polarised): 11 s on 16 vCPUs (Intel Xeon).", "Our DFT code, r²SCAN+rVV10 single point (24 atoms, 3×3×3 k-mesh): 18 s on 4 vCPUs (Intel Xeon).", "Our DFT code, r²SCAN+rVV10 relaxation, 2 runs (24 atoms): 7 s (3×3×3 k-mesh, 6 steps) and 12 s (80 k-points, 2 steps) on 16 vCPUs.", "Our DFT code, r²SCAN+rVV10 single point with band energies, 4 runs (24 atoms, 3×3×3 k-mesh): from 11 s (bands at 30 k-points) to 18 s (bands at 31 k-points) on 16 vCPUs (Intel Xeon), summing to 52 s.", "Our DFT code, r²SCAN+rVV10+SOC single point with band energies, 2 runs (24 atoms, 3×3×3 k-mesh): 9 s (with a search for the band edges over many further k-points) and 10 s (bands at 12 k-points) on 16 vCPUs (AMD EPYC).", "Together these used 29 vCPU-minutes."]}}